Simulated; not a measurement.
{"formula": "Rb4U3NbO12", "space_group": "Im-3m", "property": "magnetic ordering temperature, exchange couplings and magnons", "method": {"name": "r²SCAN+U (U = 1 eV on uranium) fit to collinear orders' energies, with a classical Monte Carlo", "program": "The DFT code and UppASD 6.0.2", "known_error": "Our tests had too few crystals with such spins to give its error."}, "notes": ["The couplings are from the energies of collinear orders, with the relaxed crystal held. 11 runs were made, in cells of up to 40 atoms. The k-meshes have 18 to 27 points.", "The Curie–Weiss temperature is much rougher than an ordering temperature, and can have the wrong sign where couplings compete.", "With the same couplings, quantum spins S would have mean-field and Curie–Weiss temperatures (S + 1)/S times as large as these classical ones.", "With a U the couplings and magnons may still be too strong. Classical spins order too low, which can hide that in the temperature.", "The remaining notes are on the crystal's structure and ground state.", "The ground state's moments on uranium are the spins alone, without the orbital moments that spin–orbit coupling brings. The real moments on uranium, and their order, may be quite different, or they may vanish.", "In our tests on UO₂, CeO₂ and CeF₃, the gap in r²SCAN+U was about 1 to 3 eV too narrow (against the measured gaps in Chen and Kaltsoyannis, J. Phys. Chem. C 126, 11426, 2022; Lukens et al., Chemical Science, 2023; and Itoh et al., Journal of Luminescence, 2009).", "With spin–orbit coupling a gap in r²SCAN+U is usually too narrow, so it needn't be nearer the real one than the gap without.", "r²SCAN+U can choose the wrong magnetic order, or give one to a crystal that really has none."], "caution": "The crystal's structure or ground state is in some doubt; see the notes after the results.", "structure": {"cell": {"a": 8.527}, "sites": [["Rb", "8c", 0.25, 0.25, 0.25], ["U", "6b", 0, 0.5, 0.5], ["Nb", "2a", 0, 0, 0], ["O", "12d", 0.25, 0, 0.5], ["O", "12e", 0.2389, 0, 0]], "relaxed_in": "r²SCAN+U (U = 1 eV on uranium)", "starting_structure": "a calculated one from the Alexandria database"}, "values": {"neel_temperature_K": null}, "ground_state": {"method": "r²SCAN+U", "program": "dft", "energy_above_hull_meV_per_atom": 27, "magnetic_order": "antiferromagnetic"}, "notes_on_the_results": {"notes": ["Because of the f moments of U, none of the figures below is given as a value.", "They are fitted to E = −Σ J e·e over pairs of unit vectors, so a positive J favours parallel spins. There are 5 couplings, out to 8.5 Å, which take in those of longer bonds. Of the couplings, 2 are too small to tell from none, and taken as none. The fit misses the energies by 0.00 meV per spin, where those energies span 11 meV per spin. The spins are U 1.0 μB, by the orders' net moments. Spin–orbit coupling is left out, and the functional describes the f moments of U badly, so what follows may be far from the truth.", "The chief couplings in meV, each with the first atom's number of such neighbours and how their spins lie: U–U −2.85 (4 at 4.26 Å, opposed), −0.01 (8 at 7.38 Å, opposed), −0.18 (2 at 8.53 Å, parallel).", "All of one atom's couplings add up to: U +11.1 meV. In such a sum each counts as positive where it favours this order. In the model, parallel spins lie 11 meV per spin above this order, with the structure held.", "In the model this order is stable against every small turn, so no spiral, canting or other order lies lower.", "In a classical Monte Carlo (UppASD) it orders at 26 K, against 43 K in mean field. The Curie–Weiss temperature is −46 K for these classical spins.", "Magnons, by UppASD's linear spin-wave theory without anisotropy: their band is 23 meV wide, and long waves travel at 8.0 km/s.", "The remaining notes are on the crystal's structure and ground state.", "The ground state's band edges weren't searched for again with spin–orbit coupling, so its gap with that may be too wide."]}, "run_times": {"this_property": ["r²SCAN+U single point, 4 runs (3×3×3 k-mesh, spin-polarised): from 29 s (20 atoms) to 76 s (40 atoms) on 4 vCPUs (Intel Xeon), summing to 3.1 min.", "r²SCAN+U single point, 7 runs (40 atoms, spin-polarised): from 33 s (3×3×3 k-mesh) to 71 s (18 k-points) on 16 vCPUs (Intel Xeon), summing to 7.0 min.", "UppASD, classical Heisenberg Monte Carlo temperature scan with the model's ground state and spin waves (6 spins and 42 couplings per cell, supercells of some thousands of spins): 27 s on 16 vCPUs (AMD EPYC).", "Together these used 2.2 vCPU-hours."]}}